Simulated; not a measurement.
{"formula": "CsTlCoBr4", "space_group": "P2_1/m", "property": "refractive index and optical absorption", "method": {"name": "r²SCAN+U+rVV10 by independent particles, moved to HSE06's gap, without excitons, local fields, phonons or spin–orbit coupling", "program": "dft", "known_error": "We have no test on magnets, and in our tests on 54 other crystals with direct gaps over 1.2 eV, it missed the refractive index measured below the gap by 3% on average."}, "notes": ["In a magnet one shift for all transitions is crude, and those within an ion's own shell, which colour many such crystals, are missing. If p, d or f levels of Tl form a band edge, spin–orbit coupling mixes them, which can brighten a weak or forbidden transition, though not one that parity forbids, and can shrink the spread between polarisations.", "The onsets share the error of HSE06's gap. In our tests on 44 magnetic insulators of 3d metals, HSE06 missed the measured gap, mostly an edge of absorption, by 0.7 eV on average, and was usually too wide.", "The remaining notes are on the crystal's structure and ground state.", "In our tests on five chlorides and bromides, the gap in r²SCAN with a U was up to 1.5 eV too narrow.", "r²SCAN+U+rVV10 can choose the wrong magnetic order, or give one to a crystal that really has none."], "structure": {"cell": {"a": 6.661, "b": 7.46, "c": 10.373, "beta": 112.95}, "sites": [["Cs", "2e", 0.1696, 0.25, 0.4054], ["Tl", "2e", 0.3109, 0.25, 0.972], ["Co", "2e", 0.6711, 0.25, 0.7888], ["Br", "2e", 0.8716, 0.25, 0.0401], ["Br", "2e", 0.8936, 0.25, 0.6546], ["Br", "4f", 0.4438, -0.012, 0.7311]], "relaxed_in": "r²SCAN+U+rVV10 (U = 2.3 eV on Co)", "starting_structure": "a calculated one from the Alexandria database"}, "values": {"refractive_index_at_long_wavelengths": 1.89, "electronic_permittivity": 3.58, "refractive_index_at_589_nm": 1.95, "refractive_index_at_589_nm_by_polarisation": {"along b": 1.92, "at 49° from a": 1.95, "at 26° from c": 1.97}, "birefringence_at_long_wavelengths": 0.044, "birefringence_at_589_nm": 0.048, "abbe_number": 23, "onset_of_direct_absorption_at_1_per_μm_eV": 3.86, "onset_above_band_gap_eV": 0.21, "onset_of_direct_absorption_at_10_per_μm_eV": 4.76, "direct_absorption_at_589_nm_per_μm": 0, "efficiency_of_an_ideal_solar_cell_0.5_μm_thick_by_direct_absorption_percent": 0.2}, "ground_state": {"method": "r²SCAN+U+rVV10", "program": "dft", "energy_above_hull_meV_per_atom": 5, "magnetic_order": "antiferromagnetic"}, "notes_on_the_results": {"notes": ["Every transition is moved up by 0.82 eV, which makes the least direct gap 3.71 eV, as in HSE06. The band gap in HSE06 is 3.65 eV, and without phonons nothing is absorbed between the two.", "The transition across r²SCAN+U+rVV10's least direct gap is weak: its Kane energy 2|p|²/m is 0.11 eV, as a mean over polarisations. That is summed over the 2 transitions within about 0.03 eV of the lowest. The first transition at that point whose mean Kane energy is 1 eV or more lies 1.59 eV higher.", "Some polarisation reaches 1 per μm at 3.76 eV, and at 4.01 eV all of them do, a spread of 0.25 eV. The first polarisation lies at 10° from a and the last at 36° from c, 90° apart.", "Up to 11 eV, the mean ε₂, smoothed by 0.1 eV, has peaks of 4.9 at 6.5 eV, 4.5 at 7.3 eV and 4.0 at 9.5 eV."]}, "run_times": {"this_property": ["HSE06 single point with band energies (28 atoms, 9 k-points, bands at 8 k-points, spin-polarised): 3.1 min on 32 vCPUs (Intel Xeon).", "r²SCAN+U+rVV10 single point with independent-particle optics (28 atoms, 48 k-points, 24-point k-mesh for the optics, 316 bands, k·p interpolation between the k-points, spin-polarised): 4.1 min on 16 vCPUs (Intel Xeon).", "r²SCAN+U+rVV10 single point with independent-particle optics (28 atoms, 48 k-points, 1 k-point for the optics, 86 empty bands, spin-polarised): 3.8 min on 16 vCPUs (AMD EPYC).", "Together these used 3.8 vCPU-hours."]}}